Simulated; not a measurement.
{"formula": "Tl2Ac2ZrSe6", "space_group": "C2/m", "property": "electric field gradients and quadrupole couplings", "method": {"name": "r²SCAN+rVV10", "program": "dft", "known_error": "In our tests on 74 crystals, 83 quadrupole couplings of various elements lay typically 10% from the measured ones, and within 25% four times in five, though small ones can be far off."}, "notes": ["The gradients are for atoms at rest. Vzz is the tensor's principal value of largest size. A coupling is the size of eQVzz/h, for the isotope's tabulated quadrupole moment Q (Stone, IAEA, INDC(NDS)-0833, 2021). A site's number counts its element's sites in the structure's order.", "Spin–orbit coupling is left out, which can move the gradients at and beside Tl. In our tests it moved some heavy elements' by next to nothing, and Bi's in Bi₂Se₃ by over half.", "We haven't compared a gradient at Tl and Ac with measurement, so the known error doesn't cover it.", "The remaining notes are on the crystal's structure and ground state.", "The gap in r²SCAN+rVV10 is typically 20 to 30% too narrow, by our tests."], "caution": "Some of these results are doubtful; see the notes after them.", "structure": {"cell": {"a": 7.573, "b": 12.9, "c": 7.898, "beta": 108.93}, "sites": [["Tl", "4g", 0, 0.1715, 0], ["Ac", "4h", 0, 0.3339, 0.5], ["Zr", "2c", 0, 0, 0.5], ["Se", "4i", 0.2193, 0, 0.2843], ["Se", "8j", 0.2222, 0.1486, 0.711]], "relaxed_in": "r²SCAN+rVV10", "starting_structure": "a calculated one from the Alexandria database"}, "values": {"sites": {"Tl": {"Vzz_1e21_V_per_m2": -5.66, "asymmetry": 0.13}, "Ac": {"Vzz_1e21_V_per_m2": 12.2, "asymmetry": 0.18}, "Zr": {"Vzz_1e21_V_per_m2": -0.86, "asymmetry": 0.39, "Vzz_axis": "along c", "isotope": "91Zr", "quadrupole_coupling_size_MHz": 3.65, "highest_NQR_line_MHz": 1.07}, "Se1": {"Vzz_1e21_V_per_m2": 1.98, "asymmetry": 0.2}, "Se2": {"Vzz_1e21_V_per_m2": -5.43, "asymmetry": 0.85}}}, "ground_state": {"method": "r²SCAN+rVV10", "program": "dft", "energy_above_hull_meV_per_atom": 99, "magnetic_order": "none"}, "notes_on_the_results": {"notes": ["Where the asymmetry is near 1, Vzz's sign and axis say little."]}, "run_times": {"this_property": ["r²SCAN+rVV10 single point with electric field gradients (11 atoms, 96 k-points): 28 s on 16 vCPUs (Intel Xeon)."]}}